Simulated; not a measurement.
{"material": "amorphous SiO₂/largely crystalline HfO₂ with an oxide layer of 75% Y and 25% Gd", "family": "dipole layers between amorphous silica and largely crystalline hafnia", "design": {"dopant": "Y", "codopant": "Gd", "share": 25}, "added_cations_1e14_per_cm2": {"Gd": 1.81, "Y": 5.44}, "method": "Learned potentials made this structure. NEP89 quenched the two films, and PET-MAD relaxed them, and then, with every mass set to 25 u, melted the middle of the stack at 5000 K, held it at 3200 K for 4.5 ps, cooled it to 1400 K in 9 ps and then to 100 K, and relaxed it. r²SCAN in VASP at 420 eV (PAW, Γ point, dipole correction) then relaxed it for up to 12 steps, towards 0.12 eV/Å. Atoms tagged 0 stayed where the potentials put them, and those tagged 2 moved as one body. A threshold shift is the vacuum step of a blank, which is the same stack with a layer of HfO₂, less this stack's. The learned potential is poor for open 4f shells, so it melted Y in place of Gd, and only the DFT relaxation tells the two apart. There Gd is trivalent, with its 4f electrons held in the core, so their levels are left out of the gap. Our DFT code has no PAW file of Eu, Gd or Yb with 4f in the core, so VASP calculated these cells. The undoped ones are our DFT code's.", "check_against_measurements": "This method missed its check: for six elements, differences between mean shifts were 0.32 V off, where 0.25 was allowed and predicting no change gives 0.44. That supports a large change's direction, and not its size. The other quantities are unchecked. Measured with Gd alone, in other stacks: about −0.35 V from a cap of unknown dose, though +0.11 V without the gate's silicon overlayer (Caraveo-Frescas et al., Applied Physics Letters, 2012). Measured with Y alone, in other stacks: −0.14 V for 0.1 nm of its oxide, and −0.22 V for 0.7 nm (Zheng et al., IEEE Transactions on Electron Devices, 2022).", "limits": "There is no silicon channel, gate metal or fixed charge, and the layer was put at the interface by hand. The potentials have no explicit long-range electrostatics. PET-MAD's energies favour large dipoles more than r²SCAN's do, so it probably exaggerates differences between layers. The slab's free faces can set its gap. The melt's height is fixed by an assumed volume for each oxide, which the added thickness mostly repeats.", "note": "This is one small glass. Its step scatters from glass to glass by 0.6 to 1.2 V, depending on the layer, so only the mean of many is a prediction. A state's shares are of its weight inside VASP's PAW spheres, and another division would give other shares.", "zero_of_the_shifts": "The blank only adds HfO₂ to HfO₂, which should shift nothing, yet its vacuum step lies 0.26 ± 0.05 V from that of the stack with no layer, for an unknown cause. So the zero of these shifts is unsure by about that much, and those from the blank were mostly more negative than the measured ones.", "threshold_shift_of_all_cells_V": {"mean": -0.417, "standard_error": 0.066, "cells": 128, "mean_from_the_stack_with_no_layer": -0.152}, "r2SCAN": {"vacuum_step_hafnia_less_silica_eV": -1.251, "slab_gap_eV": 4.136, "highest_filled_state_shares": {"O": 0.93, "Si": 0.01, "Hf": 0.01, "Y": 0.05, "Gd": 0.01}, "lowest_empty_state_shares": {"O": 0.14, "Si": 0.0, "Hf": 0.85, "Y": 0.01, "Gd": 0.0}, "threshold_shift_V": -0.61, "largest_force_left_eV_per_angstrom": 0.277, "dopants": {"Gd": {"effective_coordination_number": 6.46, "oxygen_bond_angstrom": 2.296, "share_of_its_oxygens_on_Si": 0.33, "share_of_its_oxygens_on_Hf": 0.67}, "Y": {"effective_coordination_number": 4.74, "oxygen_bond_angstrom": 2.196, "share_of_its_oxygens_on_Si": 0.27, "share_of_its_oxygens_on_Hf": 0.65}}, "Si_O_Si_bridges": 44, "oxygens_on_one_Si": 8, "O_O_bonds": 0}, "structure_from_the_learned_potentials": {"cell_angstrom": [10.5, 10.5, 29.0], "elements": "O O O O Si O Si O O O O O Si O O Si Si Si O Si Si O O O Si O Si O O Si O O O Si O O O O O Si Si O O Si O O O O O Si Si O O O O O O Si Si O Si O O O Si Si O O Si O O Si O Hf Hf O O O O O O O O O O O O Hf O O Hf Hf O O O Hf Hf O O Hf O Hf Hf O Hf Hf Hf Hf O O Hf O Hf O O O O O O O O O O Hf O O O O Hf Hf Hf Hf O O O O Hf O Hf O O Hf O O O O Y Y Y O Y O O O Gd O O O Gd O O Y Y O", "tags": "01001111001000010100011011110001001000001110110010001011111100011010110121211222221112211222122211121112112111222212111121112122211212222221211111111111111111111111", "positions_angstrom": [[7.958, 3.794, 7.51], [6.338, 8.74, 9.859], [5.118, 6.359, 5.21], [9.864, 5.05, 5.959], [2.885, 9.703, 9.419], [0.82, 2.778, 9.66], [3.172, 4.627, 10.797], [8.812, 6.398, 13.105], [9.252, 0.925, 7.661], [0.346, 1.408, 5.528], [4.696, 4.394, 11.352], [6.62, 9.999, 7.524], [1.799, 3.466, 8.472], [5.679, 4.941, 7.298], [5.818, 0.955, 5.35], [1.809, 7.456, 11.143], [1.825, 1.175, 6.206], [6.351, 9.049, 11.44], [1.164, 7.209, 6.416], [4.845, 2.131, 5.901], [5.746, 4.946, 5.666], [6.404, 3.669, 9.543], [6.516, 2.307, 11.666], [1.703, 10.051, 6.211], [0.97, 1.315, 10.351], [2.753, 6.222, 10.664], [7.887, 6.399, 11.824], [7.211, 4.93, 11.674], [5.318, 7.782, 7.539], [0.31, 5.913, 6.99], [3.46, 8.271, 5.864], [2.191, 3.95, 11.825], [8.858, 8.914, 8.69], [5.643, 9.071, 8.472], [2.664, 8.848, 10.802], [2.117, 8.838, 8.29], [7.311, 4.863, 5.201], [4.976, 3.59, 5.149], [1.847, 2.175, 7.494], [2.095, 8.552, 6.691], [9.552, 7.507, 9.341], [1.622, 7.509, 12.763], [7.885, 0.873, 9.801], [9.296, 1.217, 6.031], [6.077, 5.889, 14.461], [3.114, 3.956, 9.282], [4.357, 10.012, 8.79], [9.771, 6.56, 8.016], [8.503, 6.827, 10.368], [6.4, 3.652, 7.982], [5.002, 7.804, 5.939], [8.697, 2.614, 5.455], [0.439, 7.593, 10.24], [8.28, 0.032, 5.482], [10.39, 0.216, 9.857], [7.396, 10.19, 11.948], [1.017, 5.566, 14.537], [9.031, 0.045, 8.978], [7.698, 1.196, 11.392], [1.747, 7.781, 15.614], [6.719, 10.214, 5.886], [3.318, 1.574, 5.628], [5.481, 2.404, 7.411], [9.025, 1.742, 12.107], [10.254, 1.386, 13.147], [8.514, 4.124, 6.013], [2.428, 0.687, 9.908], [6.064, 8.851, 5.262], [6.188, 3.831, 11.114], [6.706, 7.576, 12.081], [1.253, 4.799, 7.723], [1.96, 6.825, 14.266], [6.175, 2.402, 22.027], [8.86, 9.418, 19.524], [7.64, 2.4, 23.42], [9.984, 0.041, 13.965], [10.141, 4.179, 20.203], [0.922, 5.903, 22.03], [0.922, 9.407, 22.027], [0.925, 2.406, 22.037], [8.898, 9.416, 21.829], [3.686, 7.656, 23.786], [9.727, 0.672, 20.109], [7.342, 8.292, 14.981], [9.448, 9.937, 17.691], [6.492, 4.148, 23.849], [3.649, 9.417, 21.83], [4.801, 5.504, 15.914], [4.796, 5.72, 18.195], [3.684, 4.154, 23.797], [5.062, 7.651, 22.32], [7.644, 5.899, 23.419], [7.456, 6.698, 18.585], [1.247, 7.655, 23.839], [8.9, 2.403, 21.838], [5.056, 0.653, 22.319], [3.507, 1.971, 16.154], [4.68, 2.552, 18.062], [7.263, 2.128, 18.587], [10.306, 0.656, 22.322], [4.791, 0.821, 20.204], [5.741, 7.656, 18.368], [2.986, 9.231, 19.828], [6.497, 7.65, 23.845], [3.379, 5.849, 19.732], [6.114, 3.983, 18.504], [7.644, 9.404, 23.416], [3.422, 2.361, 19.72], [6.988, 9.31, 18.937], [2.192, 0.628, 19.744], [2.394, 5.903, 23.416], [6.172, 9.402, 22.03], [2.393, 2.404, 23.424], [8.932, 4.154, 23.793], [10.072, 5.655, 18.074], [1.24, 0.652, 23.848], [0.172, 2.612, 14.054], [3.54, 6.406, 14.295], [2.221, 7.44, 20.087], [9.678, 7.483, 16.184], [8.931, 0.652, 23.794], [9.796, 7.726, 20.051], [2.264, 4.126, 20.029], [8.876, 5.898, 19.669], [6.489, 0.653, 23.845], [3.268, 1.814, 14.125], [3.682, 0.656, 23.793], [1.244, 4.156, 23.851], [10.309, 7.655, 22.317], [8.836, 2.556, 19.698], [0.784, 7.259, 17.342], [10.308, 4.152, 22.325], [4.328, 9.276, 18.367], [8.899, 5.905, 21.833], [8.936, 7.656, 23.786], [3.652, 5.9, 21.833], [2.393, 9.407, 23.414], [3.649, 2.408, 21.838], [5.056, 4.149, 22.324], [4.855, 0.525, 16.317], [6.173, 5.898, 22.034], [0.948, 4.14, 18.513], [4.829, 7.503, 20.172], [3.544, 3.968, 15.684], [2.188, 2.62, 17.917], [1.035, 1.156, 12.001], [0.796, 0.741, 18.011], [9.035, 9.405, 15.517], [1.98, 3.73, 13.891], [4.81, 4.088, 20.196], [5.79, 0.567, 18.275], [10.068, 2.632, 18.141], [4.975, 9.46, 12.116], [2.057, 0.593, 16.291], [3.285, 9.275, 16.361], [2.106, 5.771, 17.919], [1.603, 8.97, 18.082], [3.6, 9.255, 14.274], [5.352, 7.941, 14.017], [4.97, 7.58, 16.427], [7.632, 4.281, 19.815], [3.183, 0.113, 12.813], [8.139, 6.2, 15.119], [6.523, 4.601, 16.666]]}, "structure_after_r2SCAN": {"cell_angstrom": [10.5, 10.5, 29.0], "elements": "O O O O Si O Si O O O O O Si O O Si Si Si O Si Si O O O Si O Si O O Si O O O Si O O O O O Si Si O O Si O O O O O Si Si O O O O O O Si Si O Si O O O Si Si O O Si O O Si O Hf Hf O O O O O O O O O O O O Hf O O Hf Hf O O O Hf Hf O O Hf O Hf Hf O Hf Hf Hf Hf O O Hf O Hf O O O O O O O O O O Hf O O O O Hf Hf Hf Hf O O O O Hf O Hf O O Hf O O O O Y Y Y O Y O O O Gd O O O Gd O O Y Y O", "tags": "01001111001000010100011011110001001000001110110010001011111100011010110121211222221112211222122211121112112111222212111121112122211212222221211111111111111111111111", "positions_angstrom": [[7.958, 3.794, 7.51], [6.343, 8.737, 9.852], [5.118, 6.359, 5.21], [9.864, 5.05, 5.959], [2.885, 9.69, 9.422], [0.809, 2.774, 9.641], [3.18, 4.621, 10.746], [8.695, 6.386, 13.186], [9.252, 0.925, 7.661], [0.346, 1.408, 5.528], [4.688, 4.4, 11.33], [6.62, 9.999, 7.524], [1.799, 3.466, 8.472], [5.679, 4.941, 7.298], [5.818, 0.955, 5.35], [1.77, 7.41, 11.077], [1.825, 1.175, 6.206], [6.338, 9.037, 11.434], [1.164, 7.209, 6.416], [4.845, 2.131, 5.901], [5.746, 4.946, 5.666], [6.402, 3.653, 9.54], [6.468, 2.287, 11.652], [1.703, 10.051, 6.211], [0.942, 1.316, 10.341], [2.768, 6.215, 10.602], [7.862, 6.388, 11.843], [7.209, 4.914, 11.652], [5.318, 7.782, 7.539], [0.31, 5.913, 6.99], [3.46, 8.271, 5.864], [2.161, 3.913, 11.71], [8.858, 8.914, 8.69], [5.643, 9.071, 8.472], [2.636, 8.816, 10.794], [2.117, 8.838, 8.29], [7.311, 4.863, 5.201], [4.976, 3.59, 5.149], [1.847, 2.175, 7.494], [2.095, 8.552, 6.691], [9.527, 7.502, 9.331], [1.442, 7.371, 12.659], [7.848, 0.856, 9.782], [9.296, 1.217, 6.031], [5.869, 5.712, 14.339], [3.141, 3.94, 9.237], [4.357, 10.012, 8.79], [9.771, 6.56, 8.016], [8.52, 6.831, 10.408], [6.4, 3.652, 7.982], [5.002, 7.804, 5.939], [8.697, 2.614, 5.455], [0.44, 7.589, 10.156], [8.28, 0.032, 5.482], [10.371, 0.215, 9.847], [7.378, 10.177, 11.939], [0.762, 5.367, 14.323], [9.01, 0.042, 8.971], [7.655, 1.185, 11.37], [1.486, 7.51, 15.509], [6.719, 10.214, 5.886], [3.318, 1.574, 5.628], [5.481, 2.404, 7.411], [8.98, 1.744, 12.071], [10.163, 1.279, 13.118], [8.514, 4.124, 6.013], [2.41, 0.665, 9.93], [6.064, 8.851, 5.262], [6.176, 3.82, 11.106], [6.665, 7.553, 12.054], [1.253, 4.799, 7.723], [1.722, 6.621, 14.13], [5.68, 2.191, 21.781], [8.45, 9.21, 19.301], [7.145, 2.189, 23.174], [9.842, -0.127, 13.806], [9.72, 3.963, 19.977], [0.427, 5.692, 21.785], [0.428, 9.196, 21.781], [0.43, 2.195, 21.791], [8.403, 9.205, 21.584], [3.192, 7.445, 23.54], [9.301, 0.462, 19.892], [7.07, 8.132, 14.989], [9.015, 9.782, 17.482], [5.998, 3.937, 23.603], [3.155, 9.206, 21.585], [4.538, 5.32, 15.744], [4.47, 5.51, 18.003], [3.19, 3.943, 23.551], [4.568, 7.44, 22.075], [7.15, 5.688, 23.173], [7.118, 6.575, 18.364], [0.753, 7.444, 23.593], [8.406, 2.192, 21.592], [4.562, 0.442, 22.073], [3.187, 1.809, 16.008], [4.282, 2.314, 17.878], [6.852, 1.901, 18.415], [9.812, 0.445, 22.076], [4.344, 0.6, 19.987], [5.358, 7.461, 18.19], [2.559, 9.021, 19.567], [6.003, 7.44, 23.599], [2.986, 5.605, 19.475], [5.713, 3.728, 18.318], [7.15, 9.193, 23.17], [2.989, 2.132, 19.504], [6.569, 9.097, 18.808], [1.78, 0.424, 19.509], [1.9, 5.692, 23.17], [5.677, 9.191, 21.785], [1.898, 2.193, 23.179], [8.437, 3.944, 23.547], [9.733, 5.464, 17.886], [0.746, 0.442, 23.602], [0.053, 2.443, 14.12], [3.306, 6.19, 14.149], [1.77, 7.192, 19.641], [9.449, 7.316, 16.113], [8.437, 0.441, 23.548], [9.388, 7.525, 19.846], [1.849, 3.91, 19.817], [8.489, 5.695, 19.436], [5.994, 0.442, 23.599], [3.119, 1.699, 13.982], [3.188, 0.445, 23.547], [0.749, 3.946, 23.605], [9.815, 7.444, 22.072], [8.435, 2.343, 19.468], [0.528, 7.042, 17.261], [9.814, 3.941, 22.079], [3.949, 9.062, 18.171], [8.404, 5.694, 21.588], [8.442, 7.446, 23.541], [3.157, 5.689, 21.587], [1.899, 9.196, 23.169], [3.155, 2.197, 21.593], [4.562, 3.938, 22.078], [4.512, 0.346, 16.129], [5.679, 5.688, 21.788], [0.553, 3.914, 18.3], [4.371, 7.281, 19.951], [3.286, 3.798, 15.562], [1.8, 2.423, 17.718], [0.975, 1.153, 11.986], [0.406, 0.55, 17.761], [8.834, 9.197, 15.311], [1.822, 3.592, 13.748], [4.385, 3.872, 19.97], [5.411, 0.333, 18.086], [9.662, 2.436, 17.92], [4.95, 9.462, 12.067], [1.72, 0.458, 16.06], [2.932, 9.124, 16.13], [1.782, 5.458, 17.665], [1.211, 8.865, 17.853], [3.319, 9.046, 14.034], [5.148, 7.777, 13.894], [4.659, 7.375, 16.267], [7.248, 4.09, 19.544], [3.096, 0.034, 12.678], [7.882, 6.022, 15.148], [6.219, 4.377, 16.529]]}, "run_times": ["melt and quench of 2 cells with the learned potential PET-MAD, 64 runs (164 atoms): 2,762 to 4,802 s each on 4 vCPUs (AMD EPYC, Intel Xeon).", "r²SCAN relaxation in VASP, 128 runs (164 atoms): 996 to 7,577 s each on 16 vCPUs (AMD EPYC, Intel Xeon).", "HSE06 single point in VASP, 4 runs (164 atoms): 1,537 to 2,194 s each on 16 vCPUs (AMD EPYC, Intel Xeon)."]}